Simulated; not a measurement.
{"formula": "Cu2PuBr8", "space_group": "C2/m", "property": "refractive index and optical absorption", "method": {"name": "r²SCAN+rVV10 by independent particles, moved to HSE06's gap, without excitons, local fields, phonons or spin–orbit coupling", "program": "dft", "known_error": "We have no test on magnets, and in our tests on 54 other crystals with direct gaps over 1.2 eV, it missed the refractive index measured below the gap by 3% on average."}, "notes": ["Spin–orbit coupling, which is left out, splits a partly filled f shell, and may change the gap and this spectrum markedly.", "The onsets share the error of HSE06's gap. We have no test on such magnets, and in our tests on four magnetic dioxides of actinides HSE06 missed the measured gap by 0.3 eV on average.", "Coordinates of k are in the reciprocal axes of the conventional cell.", "The remaining notes are on the crystal's structure and ground state.", "r²SCAN binds monovalent Cu in halides too weakly against divalent Cu and the metal, by 0.3 to 0.5 eV for each Cu atom in our tests against measurement. So it makes the real CuCl, CuBr and CuI unstable, and halides with less Cu too stable.", "A partly filled 5f shell has several states in r²SCAN, and a calculation can end in one that is up to 0.1 eV per atom above the lowest, with another gap and another ranking of the magnetic orders.", "r²SCAN puts the filled 5f levels of plutonium too high and the empty ones too low, so the real gap may be much wider than r²SCAN's, as it was by 1.5 to 2 eV in our tests of three dioxides.", "r²SCAN+rVV10 can choose the wrong magnetic order, or give one to a crystal that really has none."], "caution": "The crystal's structure or ground state is in some doubt; see the notes after the results.", "values": {"refractive_index_at_long_wavelengths": 2.43, "electronic_permittivity": 6.06, "refractive_index_at_589_nm": 2.8, "refractive_index_at_589_nm_by_polarisation": {"at 28° from c": 1.46, "along b": 1.93, "at 42° from a": 5.01}, "birefringence_at_long_wavelengths": 0.96, "birefringence_at_589_nm": 3.545, "abbe_number": null, "onset_of_direct_absorption_at_1_per_μm_eV": 1.46, "onset_above_band_gap_eV": 0.13, "onset_of_direct_absorption_at_10_per_μm_eV": 1.57, "direct_absorption_at_589_nm_per_μm": 30, "efficiency_of_an_ideal_solar_cell_0.5_μm_thick_by_direct_absorption_percent": 30.0}, "structure": {"cell": {"a": 10.897, "b": 10.337, "c": 6.305, "beta": 104.54}, "sites": [["Cu", "4i", 0.1936, 0, 0.6616], ["Pu", "2a", 0, 0, 0], ["Br", "4i", 0.2371, 0, 0.3151], ["Br", "4i", 0.4207, 0, 0.8185], ["Br", "8j", 0.1035, 0.1877, 0.786]], "relaxed_in": "r²SCAN+rVV10", "starting_structure": "a calculated one from the Alexandria database"}, "ground_state": {"method": "r²SCAN+rVV10", "program": "dft", "energy_above_hull_meV_per_atom": 94, "magnetic_order": "ferromagnetic", "kind_of_order_is_decided_in_this_method": false}, "notes_on_the_results": {"notes": ["Every transition is moved up by 0.85 eV, which makes the least direct gap 1.35 eV, as in HSE06. The band gap in HSE06 is 1.33 eV, and without phonons nothing is absorbed between the two.", "The transition across r²SCAN+rVV10's least direct gap, at the zone-boundary point k = (0, 0, 0.5), is forbidden or nearly so: its Kane energy 2|p|²/m is under 0.01 eV. No transition at that point up to 3.0 eV higher has a mean Kane energy of 1 eV.", "The polarisations' onsets lie close together: their spread, from where one reaches 1 per μm to where all do, is 0.07 eV.", "Up to 8 eV, the mean ε₂, smoothed by 0.1 eV, has 5 peaks, of which the lowest in energy and the most prominent are 6.8 at 1.7 eV, 8.0 at 2.1 eV, 4.3 at 3.5 eV and 2.7 at 5.2 eV.", "Light of 589 nm lies above the direct gap, so the index there is the real part of a complex one, which we haven't tested and which can change fast with the wavelength. The mean index doesn't rise from 656 nm to 486, where it is 2.40 and 1.36, so it has no Abbe number.", "The mean indices, the absorption, its onsets and the efficiency are from n and k averaged over the three principal polarisations, whose permittivities are the eigenvalues of the complex tensor. The electronic permittivity is the mean of those eigenvalues in the static limit, and so needn't be the mean index squared. At 589 nm the three polarisations have indices of 1.46, 1.93 and 5.00, and coefficients 4πk/λ of 27, 3.6 and 59 per μm. Where the polarisations differ much, a real film or powder can be far from their mean, depending on its grains' size and orientation.", "Sunlight (AM1.5G) offers 35.3 mA/cm² above the band gap of 1.33 eV, of which a film 500 nm thick on a mirror, with no reflection at its front, absorbs 31.7. With only the radiative loss of a perfect absorber with that gap, a film's efficiency would be 30.0%. That is as uncertain as the absorption near the edge.", "The shift exceeds the gap that it corrects, so the strength of the absorption near the edge is uncertain. Where that absorption is strong, the index is uncertain too, even at long wavelengths. In a magnet one shift for all transitions is crude, and those within an ion's own shell, which colour many such crystals, are missing. Local fields would lower the index and the absorption most for light polarised perpendicular to its layers. In our tests on four layered semiconductors, that index less the one within the layers was 0.2 to 0.6 too high, so a large birefringence may be half the real one, and a small one many times too small or of the wrong sign. With Pu, spin–orbit coupling could lower the edge by anything from almost nothing to about 1.2 eV, and no value from this spectrum is corrected for that. If p, d or f levels of Pu form a band edge, spin–orbit coupling mixes them, which can brighten a weak or forbidden transition, though not one that parity forbids. r²SCAN+rVV10 misplaces the f levels of Pu, so the transitions from or to them are unreliable.", "The remaining notes are on the crystal's structure and ground state.", "The ground state's moments on plutonium are the spins alone, without the orbital moments that spin–orbit coupling brings. The real moments on plutonium, and their order, may be quite different, or they may vanish.", "The magnetic order is undecided, since the lowest states are too close to rank with confidence."]}, "run_times": {"this_property": ["HSE06 single point with band energies, 2 runs (11 atoms, 24 k-points, bands at 6 k-points, spin-polarised): 14 to 19 min each on 16 vCPUs (Intel Xeon).", "PBEsol+U single point, 3 runs (11 atoms, 8 k-points, spin-polarised): 9 s to 1.9 min each on 4 vCPUs, summing to 2.3 min.", "PBEsol+U search for the lowest filling of the orbitals (11 atoms, 8 k-points, spin-polarised, light settings): 1.8 min on 4 vCPUs (Intel Xeon).", "r²SCAN+rVV10 single point with independent-particle optics, 2 runs (11 atoms, 120 k-points, spin-polarised): 1.9 min (1 k-point for the optics, 27 empty bands) and 6.7 min (72 empty bands, k·p interpolation between the k-points) on 16 vCPUs (Intel Xeon).", "Together these used 11 vCPU-hours."]}}